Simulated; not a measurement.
{"formula": "Tl2LaYS4", "space_group": "P2/m", "property": "refractive index and optical absorption", "method": {"name": "r²SCAN+rVV10 by independent particles, moved to HSE06's gap, without excitons, local fields, phonons or spin–orbit coupling", "program": "dft", "known_error": "In our tests on 54 crystals with direct gaps over 1.2 eV, it missed the refractive index measured below the gap by 3% on average, while Abbe numbers were about a quarter too high, and absorption near the edge was often only half the measured."}, "notes": ["If p, d or f levels of Tl form a band edge, spin–orbit coupling mixes them, which can brighten a weak or forbidden transition, though not one that parity forbids, and can shrink the spread between polarisations. r²SCAN+rVV10 misplaces the f levels of La, so the transitions from or to them are unreliable.", "The onsets share the error of HSE06's gap. In our tests on 150 semiconductors to which it gave 1 to 4 eV, HSE06 missed the measured gap by 0.3 eV on average, and was up to about 1 eV too narrow in ionic ones.", "Coordinates of k are in the reciprocal axes of the conventional cell.", "The remaining notes are on the crystal's structure and ground state.", "The gap in r²SCAN+rVV10 is typically 20 to 30% too narrow, by our tests.", "With spin–orbit coupling a gap in r²SCAN+rVV10 is usually too narrow, so it needn't be nearer the real one than the gap without."], "values": {"refractive_index_at_long_wavelengths": 2.56, "electronic_permittivity": 6.53, "refractive_index_at_589_nm": 2.74, "refractive_index_at_589_nm_by_polarisation": {"along b": 2.72, "along a": 2.72, "perpendicular to the ab plane": 2.78}, "birefringence_at_long_wavelengths": 0.048, "birefringence_at_589_nm": 0.063, "abbe_number": null, "onset_of_direct_absorption_at_1_per_μm_eV": 3.18, "onset_above_band_gap_eV": 0.94, "onset_of_direct_absorption_at_10_per_μm_eV": 3.76, "direct_absorption_at_589_nm_per_μm": 0, "efficiency_of_an_ideal_solar_cell_0.5_μm_thick_by_direct_absorption_percent": 2.9}, "structure": {"cell": {"a": 7.15, "b": 4.121, "c": 7.783, "beta": 107.75}, "sites": [["Tl", "1a", 0, 0, 0], ["Tl", "1e", 0.5, 0.5, 0], ["La", "1f", 0, 0.5, 0.5], ["Y", "1g", 0.5, 0, 0.5], ["S", "2m", 0.2476, 0, 0.7063], ["S", "2n", 0.2771, 0.5, 0.298]], "relaxed_in": "r²SCAN+rVV10", "starting_structure": "a calculated one from the Alexandria database"}, "ground_state": {"method": "r²SCAN+rVV10", "program": "dft", "energy_above_hull_meV_per_atom": 17, "magnetic_order": "none"}, "notes_on_the_results": {"notes": ["Every transition is moved up by 0.39 eV, which makes the least direct gap 2.49 eV, as in HSE06. The band gap in HSE06 is 2.23 eV, and without phonons nothing is absorbed between the two.", "The transition across r²SCAN+rVV10's least direct gap, at the zone-boundary point k = (0, 0, 0.5), is weak: its Kane energy 2|p|²/m is 0.03 eV, as a mean over polarisations. The first transition at that point whose mean Kane energy is 1 eV or more lies 1.49 eV higher.", "Direct absorption that is under 1 per μm, but can still matter in a thick piece, begins at the least direct gap of 2.49 eV.", "Some polarisation reaches 1 per μm at 3.02 eV, and at 3.38 eV all of them do, a spread of 0.36 eV. The first polarisation lies nearly perpendicular to the ab plane and the last at 4° from a, 80° apart.", "Up to 9 eV, the mean ε₂, smoothed by 0.1 eV, has a peak of 13 at 4.4 eV.", "The mean index rises by 0.1573 from 656 to 486 nm, for an Abbe number of 11.1, which doesn't count, since the crystal absorbs at or near those wavelengths.", "Sunlight (AM1.5G) offers 10.1 mA/cm² above the band gap of 2.23 eV, of which a film 500 nm thick on a mirror, with no reflection at its front, absorbs 1.7 by direct transitions. With only the radiative loss of a perfect absorber with that gap, a film's efficiency would be 2.9%.", "Spin–orbit coupling, which is left out, narrows the band gap by 0.14 eV, but hardly changes the least direct one."]}, "run_times": {"this_property": ["HSE06 single point with band energies (8 atoms, 50 k-points, bands at 7 k-points): 10 s on 16 vCPUs (AMD EPYC).", "r²SCAN+rVV10 single point with independent-particle optics (8 atoms, 80 k-points, 93 bands, k·p interpolation between the k-points): 32 s on 4 vCPUs (AMD EPYC).", "r²SCAN+rVV10 single point with independent-particle optics (8 atoms, 80 k-points, 1 k-point for the optics, 33 empty bands): 14 s on 4 vCPUs (AMD EPYC).", "Together these used 5.7 vCPU-minutes."]}}